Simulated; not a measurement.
{"formula": "Cr2O3", "space_group": "R-3c", "property": "the thermal expansion, the Grüneisen parameter, and the volume and bulk modulus when warm", "method": {"name": "quasi-harmonic phonons, starting from the crystal as relaxed in r²SCAN+U (U = 1 eV on Cr)", "program": "The DFT code; the learned potential PET-OMat", "settings": {"functional": "r2SCAN+U", "axes": false}, "run_in": "r²SCAN+U", "by_quantity": ["bulk modulus: r²SCAN+U, Reuss's bound at 300 K", "Grüneisen parameter: r²SCAN+U, quasi-harmonic to first order, at 300 K", "heat capacity: r²SCAN+U, quasi-harmonic to first order, at constant pressure, with the electrons' part, if any, at 300 K", "linear thermal expansion: r²SCAN+U, quasi-harmonic to first order, at 300 K; a mean over directions", "mean linear thermal expansion: r²SCAN+U, quasi-harmonic to first order; a mean over directions"], "in_general": "Phonons at a few wavevectors are calculated with the crystal pulled and pushed, after relaxing it in the chosen functional. Grüneisen's relation gives the expansion, at the volume of 0 K. Further anharmonicity and magnetic disorder are left out. For 50 simple crystals at 300 K, PBEsol and r²SCAN were typically 5–10% off measurement, and one time in ten a quarter off (Adachi, 2009; Corruccini and Gniewek, 1961; others). The DFT code gives the forces and stresses. Our own scripts take the compliance and the phonons by finite differences, and sum over the modes. Learned potentials, on structures that they relaxed, usually guide the choice of wavevectors and swelling.", "caveats": ["Learned potentials only chose its wavevectors and screened its stability.", "This first-order formula was chosen here over the full quasi-harmonic one because it matched measured expansions better, and this crystal may have been among those compared."]}, "values": {"mean_linear_thermal_expansion_at_300_K_by_r²SCAN+U_in_10⁻⁶/K": 4.6, "mean_linear_thermal_expansion_from_300_to_1000_K_by_r²SCAN+U_in_10⁻⁶/K": 6.2, "mean_Grüneisen_parameter_at_300_K_by_r²SCAN+U": 1.05, "thermal_pressure_coefficient_at_300_K_by_r²SCAN+U_in_MPa/K": 3.16, "Reuss_bulk_modulus_at_300_K_by_r²SCAN+U_in_GPa": "225.2 (and 233.0 at 0 K without vibrations)", "heat_capacity_at_constant_pressure_at_300_K_by_r²SCAN+U_in_J/(K·mol_of_atoms)": 17.7, "volume_at_300_K_with_vibrations_by_r²SCAN+U_in_Å³_per_atom": "9.8 (and 9.71 without them)", "mean_linear_thermal_expansion_at_300_K_in_the_full_quasi-harmonic_approximation_by_r²SCAN+U_in_10⁻⁶/K": 4.7, "share_of_the_positive_part_of_the_expansion_at_300_K_that_modes_with_a_negative_Grüneisen_parameter_cancel_by_r²SCAN+U_in_%": 0}, "structure": {"cell": {"a": 4.966, "c": 13.635}, "sites": [["Cr", "12c", 0, 0, 0.1525], ["O", "18e", 0.3057, 0, 0.25]], "relaxed_in": "r²SCAN+U (U = 1 eV on Cr)", "starting_structure": "a measured one from the Crystallography Open Database"}, "notes_on_the_results": {"notes": ["Thermal expansion, quasi-harmonic to first order, in the DFT code with r²SCAN+U. The phonons are frozen waves at 2 special wavevectors, in supercells of up to 40 atoms, with the crystal pulled and pushed by up to 0.8%. As a check, a set that samples the zone more coarsely (one special wavevector, in a supercell of 20 atoms) gives a mean coefficient of 4.7 × 10⁻⁶/K and a mean Grüneisen parameter of 1.06. Both sets were chosen by the learned potential PET-OMat, which gives 6.1 × 10⁻⁶/K for the mean coefficient, on a structure that the potential relaxed and DFT didn't.", "At 300 K the mean linear coefficient is 4.6 × 10⁻⁶/K. The mean coefficient is 0.8 at 100 K, 3.0 at 200 K, 5.5 at 400 K, 6.0 at 500 K, 6.5 at 700 K, 6.8 at 1000 K and 6.9 at 1300 K, and averages 6.2 from 300 to 1000 K. The modes and the stiffness are kept as at 0 K, so a real crystal's coefficient usually rises further when hot.", "At 300 K the coefficient is the mean Grüneisen parameter, 1.05, times the heat capacity, 3.00 J/(K cm³), over three times the bulk modulus, 226.8 GPa by Reuss's bound, all at the volume that zero-point motion gives at 0 K. The first two multiply to the thermal pressure coefficient, by which the pressure rises at fixed volume: 3.16 MPa/K. The full quasi-harmonic approximation, which lets the crystal soften as it swells and here, as a simplification, takes each frequency as a straight line in the strain, gives 4.7 × 10⁻⁶/K, and in insulators tends to overshoot.", "The lowest third of the modes, at 241 cm⁻¹ on average and with 79% of their kinetic energy on Cr, have a Grüneisen parameter of 0.65, and add 1.2 × 10⁻⁶/K to the mean coefficient. For the middle third (432 cm⁻¹, 70% on O) those are 1.12 and 1.6, and for the highest (598 cm⁻¹, 90% on O) 1.65 and 1.8. In the coarser set of wavevectors the parameters differ from these by up to 0.11, and the frequencies by up to 4%. No mode at these wavevectors has a negative Grüneisen parameter.", "Zero-point motion changes the static crystal's volume by +0.73%, and warming to 300 K by a further +0.18%, which makes 9.80 Å³ per atom. That takes the bulk modulus from the static crystal's 233.0 GPa to 225.2. The heat capacity at 300 K is 17.7 J/(K·mol of atoms) at constant volume, and 17.7 at constant pressure.", "The calculated modes' frequencies follow, in cm⁻¹ at the volume of 0 K, with each one's Grüneisen parameter under an even pressure in brackets. At q = (0, 0, 3/4), which stands for 25.0% of the zone: 2 × 98 (0.86), 146 (1.10), 256 (0.98), 2 × 256 (1.18), 285 (0.20), 2 × 312 (0.47), 2 × 366 (0.88), 381 (1.05), 2 × 394 (0.97), 415 (1.22), 2 × 439 (0.90), 452 (1.01), 2 × 517 (1.49), 2 × 525 (1.62), 558 (1.28), 2 × 596 (1.99), 2 × 603 (1.90), 613 (1.13), 679 (1.50), 702 (1.42). At q = (0, 1/2, 1/4), which stands for 75.0% of the zone: 170 (0.17), 175 (0.56), 198 (0.27), 211 (0.53), 232 (0.47), 237 (0.36), 285 (0.60), 292 (1.31), 296 (0.94), 325 (0.80), 369 (1.24), 369 (1.08), 394 (0.76), 404 (1.14), 423 (1.09), 427 (1.06), 457 (1.07), 459 (0.77), 504 (1.77), 516 (1.54), 534 (1.57), 541 (1.30), 556 (2.13), 561 (1.82), 576 (2.08), 583 (1.52), 636 (1.64), 640 (1.57), 659 (1.40), 687 (1.39). Here q is in the reciprocal axes of the conventional cell.", "In DFT the crystal is stable at the wavevectors that were calculated, near the volume that zero-point motion gives it, and hasn't been tested elsewhere. It is stable throughout the zone in the learned potential PET-OMat, on a structure that the potential relaxed and DFT didn't. Left out are defects, melting and other changes of phase, and any anharmonicity beyond the modes' shift with strain. The spins keep their order at 0 K, so what its loss does to the volume, which makes Invar and other magnets shrink, is left out too."]}, "run_times": {"this_calculation": ["The learned potential PET-OMat, relaxation, and quasi-harmonic phonons in supercells (10-atom unit cell): 34 s on 4 vCPUs (AMD EPYC).", "r²SCAN+U single point, 12 runs (10 atoms, 245 k-points, spin-polarised): 29 to 99 s each on 4 vCPUs (Intel Xeon), summing to 11 min.", "r²SCAN+U single point, 38 runs (spin-polarised): from 41 s (20 atoms, 90 k-points) to 6.2 min (40 atoms, 48 k-points) on 16 vCPUs, summing to 86 min.", "Together these used 24 vCPU-hours."]}}